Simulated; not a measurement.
{"formula": "Na2MoF8", "space_group": "P1", "property": "electric field gradients and quadrupole couplings", "method": {"name": "r²SCAN", "program": "dft", "known_error": "In our tests on 74 crystals, 83 quadrupole couplings of various elements lay typically 10% from the measured ones, and within 25% four times in five, though small ones can be far off."}, "notes": ["The gradients are for atoms at rest. Vzz is the tensor's principal value of largest size. A coupling is the size of eQVzz/h, for the isotope's tabulated quadrupole moment Q (Stone, IAEA, INDC(NDS)-0833, 2021). A site's number counts its element's sites in the structure's order.", "The remaining notes are on the crystal's structure and ground state.", "The gap of a halide in r²SCAN is typically 25 to 35% too narrow, by our tests."], "caution": "Some of these results are doubtful; see the notes after them.", "structure": {"cell": {"a": 5.108, "b": 5.18, "c": 6.355, "alpha": 113.78, "beta": 108.56, "gamma": 97.23}, "sites": [["Na", "1a", 0, 0, 0], ["Na", "1a", 0.5787, 0.6959, 0.3248], ["Mo", "1a", 0.1957, 0.3461, 0.6518], ["F", "1a", 0.2108, 0.6474, -0.0228], ["F", "1a", 0.3162, 0.0143, 0.5071], ["F", "1a", 0.2808, 0.3916, 0.3824], ["F", "1a", 0.4099, 0.2622, 0.9238], ["F", "1a", 0.5622, 0.6225, 0.8032], ["F", "1a", 0.864, 0.0769, 0.3221], ["F", "1a", 0.9009, 0.1505, 0.7076], ["F", "1a", 0.9769, 0.5965, 0.5847]], "relaxed_in": "r²SCAN", "starting_structure": "a guess, made by putting other elements into another crystal's structure, and relaxing or resizing it with learned potentials"}, "values": {"sites": {"Na1": {"Vzz_1e21_V_per_m2": 0.68, "asymmetry": 0.63, "Vzz_axis": "at 64° to its shortest bond (to F)", "isotope": "23Na", "quadrupole_coupling_size_MHz": 1.7, "highest_NQR_line_MHz": 0.904}, "Na2": {"Vzz_1e21_V_per_m2": 0.77, "asymmetry": 0.82, "Vzz_axis": "towards a neighbouring F", "isotope": "23Na", "quadrupole_coupling_size_MHz": 1.93, "highest_NQR_line_MHz": 1.07}, "Mo": {"Vzz_1e21_V_per_m2": 1.9, "asymmetry": 0.38, "isotope": "95Mo", "quadrupole_coupling_size_MHz": 1.01, "highest_NQR_line_MHz": 0.295}, "F1": {"Vzz_1e21_V_per_m2": 15.9, "asymmetry": 0.07}, "F2": {"Vzz_1e21_V_per_m2": 12.9, "asymmetry": 0.73}, "F3": {"Vzz_1e21_V_per_m2": 16.1, "asymmetry": 0.09}, "F4": {"Vzz_1e21_V_per_m2": 16.4, "asymmetry": 0.22}, "F5": {"Vzz_1e21_V_per_m2": 12.8, "asymmetry": 0.68}, "F6": {"Vzz_1e21_V_per_m2": 16.1, "asymmetry": 0.06}, "F7": {"Vzz_1e21_V_per_m2": 12.8, "asymmetry": 0.55}, "F8": {"Vzz_1e21_V_per_m2": 12.9, "asymmetry": 0.58}}}, "ground_state": {"method": "r²SCAN", "program": "dft", "energy_above_hull_meV_per_atom": 0, "magnetic_order": "none"}, "notes_on_the_results": {"notes": ["Where the asymmetry is near 1, Vzz's sign and axis say little.", "The remaining notes are on the crystal's structure and ground state.", "The crystal's relaxation moved far from the starting structure."]}, "run_times": {"this_property": ["r²SCAN single point with electric field gradients (11 atoms, 288 k-points): 6 s on 16 vCPUs (AMD EPYC)."]}}